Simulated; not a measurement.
{"formula": "Sc2CoAs", "space_group": "P2_1/m", "property": "magnetic ground state among collinear orders", "method": {"name": "r²SCAN", "program": "dft", "known_error": "On metals of V to Ni other than oxides and halides in our tests, it told rightly whether a magnet has a net moment or is an antiferromagnet in 82 of 96, made strong magnets' net moments 14% too large on average, and gave moments to 13 of 22 that have no magnetic order. Its competing phases and elements may have used any of our builds. Put on one zero, their energies agreed within 0.13 meV per atom in nine of ten, but about one magnetic run in fifty ended in another state."}, "notes": ["The moments are spins alone, and a site's is that within a sphere whose radius is about 0.4 of its atom's shortest bond.", "A label such as Sc1 counts that element's sites, in the structure's order.", "r²SCAN puts the magnetic metals Cr, Fe and Co too low in energy beside many of their compounds, so one that has been made can seem unstable, most of all where that element is among its competing phases.", "Plain r²SCAN's moments in the antiferromagnetic metals that we tested were about right where the measured ones are large, but 1 to 2 μB too high where those are about 2 μB or less. Plain r²SCAN also gives moments, small or large, to many metals that have no magnetic order."], "caution": "Some of these results are doubtful; see the notes after them.", "values": {"magnetic_order": "antiferromagnetic", "kind_of_order_is_decided_in_this_method": true, "net_moment_μB_per_formula_unit": 0.0, "site_moments_μB": {"Sc1": [0.08, -0.08], "Sc2": [0.14, -0.14], "Co": [0.76, -0.76], "As": [0.04, -0.04]}, "list_of_orders": [{"order": "the ground state's order (spins opposed in none of the Co–Co pairs at 3.87 Å, none at 4.39 Å and all at 4.43 Å)", "energy_meV_per_magnetic_atom": -6.4}, {"order": "spins opposed in all of the Co–Co pairs at 3.87 Å, half at 4.39 Å, half at 4.43 Å and all at 5.38 Å (0.6 μB on Co)", "energy_meV_per_magnetic_atom": -0.1}, {"order": "parallel spins on Co (0.5 μB on Co)", "energy_meV_per_magnetic_atom": 0}, {"order": "spins opposed in all of the Co–Co pairs at 3.87 Å, half at 4.39 Å, half at 4.43 Å and none at 5.38 Å (0.6 μB on Co)", "energy_meV_per_magnetic_atom": 0.5}]}, "structure": {"cell": {"a": 5.381, "b": 3.881, "c": 7.178, "beta": 111.03}, "sites": [["Sc", "2e", 0.207, 0.25, 0.4484], ["Sc", "2e", 0.227, 0.25, 0.9057], ["Co", "2e", 0.6431, 0.25, 0.2843], ["As", "2e", 0.6688, 0.25, 0.7895]], "relaxed_in": "r²SCAN", "starting_structure": "a calculated one from the Alexandria database"}, "ground_state": {"method": "r²SCAN", "program": "dft", "energy_above_hull_meV_per_atom": 137}, "notes_on_the_results": {"notes": ["By their coarse meshes of k-points, the list's energies can be several meV off.", "Spins are parallel out to 4.38 Å, and opposed in all of the Co–Co pairs at 4.42 Å and in all at 5.38 Å. The spins form (100) layers 1.4 to 3.6 Å apart, two up and two down. DFT often gives a metal weak moments that the real one lacks, so this one's may not be real.", "This is the lowest state found from 13 collinear starts. The list's distances and energies, per Co, are from rougher runs with fewer k-points, on the structure relaxed from parallel spins. With the two compared states relaxed and with the full k-points, this state lies 6.7 meV per Co below the state whose large Co spins are parallel. The list leaves out further states, from +2.2 up."]}}